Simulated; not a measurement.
{"formula": "MoMnPt14", "space_group": "P4/mmm", "property": "electric field gradients and quadrupole couplings", "method": {"name": "r²SCAN", "program": "dft", "known_error": "In our tests on 74 crystals, none a known magnet or with a U, 83 quadrupole couplings lay typically 10% from the measured ones, but small ones can be far off, and in four salts with nearly degenerate d orbitals Fe's Mössbauer splittings were mostly 1.6 to 3 times too large."}, "notes": ["Spin–orbit coupling is left out, which can move the gradients at and beside Pt. In our tests it moved some heavy elements' by next to nothing, and Bi's in Bi₂Se₃ by over half.", "The gradients are those of the magnetic state, whose order, uneven filling of the orbitals or slight distortion can give a site a gradient or an asymmetry that the structure's symmetry forbids.", "The remaining notes are on the crystal's structure and ground state.", "r²SCAN can give a metal moments that are too large, or that the real one lacks, and can choose the wrong order."], "caution": "Some of these results are doubtful; see the notes after them.", "structure": {"cell": {"a": 5.539, "c": 7.916}, "sites": [["Mo", "1a", 0, 0, 0], ["Mn", "1c", 0.5, 0.5, 0], ["Pt", "1b", 0, 0, 0.5], ["Pt", "1d", 0.5, 0.5, 0.5], ["Pt", "2e", 0, 0.5, 0.5], ["Pt", "2f", 0, 0.5, 0], ["Pt", "8r", 0.2486, 0.2486, 0.2429]], "relaxed_in": "r²SCAN", "starting_structure": "a calculated one from the Alexandria database"}, "values": {"sites": null}, "ground_state": {"method": "r²SCAN", "program": "dft", "energy_above_hull_meV_per_atom": 18, "magnetic_order": "antiferromagnetic"}, "notes_on_the_results": {"notes": ["The gradients are for atoms at rest. Vzz is the tensor's principal value of largest size, in 10²¹ V/m², and η its asymmetry. A site's number counts its element's sites in the structure's order. None is given as a value, since a gradient at Pt didn't settle.", "At Pt1, Vzz = +2.78 along c and η = 0. A coarser mesh of k-points changes it by 22%.", "The gradient at Pt2 didn't settle, since its Vzz of about −2.90 changes by 0.94 on a coarser mesh of k-points.", "At Pt3, Vzz = +3.30 along c and η = 0.33. A coarser mesh of k-points changes it by 20%.", "At Pt4, Vzz = −6.30 along c and η = 0.90.", "At Pt5, Vzz = +3.55 along its bonds to Mo and Pt and η = 0.18. A coarser mesh of k-points changes it by 6%.", "By Löwdin's projections, Pt3's d orbitals hold 8.94 electrons, and dxy + dx²−y² − (dxz + dyz)/2 − dz² is 0.00, with z along the axis of Vzz; Pt4's d orbitals hold 8.93 electrons, and dxy + dx²−y² − (dxz + dyz)/2 − dz² is +0.03, with z along the axis of Vzz; Pt5's d orbitals hold 8.95 electrons, and dxy + dx²−y² − (dxz + dyz)/2 − dz² is +0.05, with z along the axis of Vzz. These counts move charge from anions to cations, so they compare only between sites with like neighbours, and to about 0.03 electron. A positive imbalance makes Vzz more positive, but uneven p orbitals, which aren't counted, often outweigh it.", "Vzz at other sites: Mo −0.29, Mn −0.49.", "At another element's site that isn't called unsure, a coarser mesh of k-points may change the gradient by up to a quarter, or by 0.04 × 10²¹ V/m² where it is small."]}, "run_times": {"this_property": ["r²SCAN single point with electric field gradients, 2 runs (32 atoms, spin-polarised, 800 eV cutoff): 2.1 min (108 k-points) and 2.8 min (200 k-points) on 16 vCPUs (AMD EPYC).", "r²SCAN single point (32 atoms, 432 k-points, spin-polarised): 3.3 min on 16 vCPUs (Intel Xeon).", "Together these used 2.2 vCPU-hours."]}}